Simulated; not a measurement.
{"formula": "Ni3RhSe6", "space_group": "R3", "property": "band gap", "method": {"name": "HSE06, without phonons or spin–orbit coupling", "program": "dft", "known_error": "In our tests HSE06 left no gap in two magnets that are measured to have one of about 1 eV or more."}, "notes": ["The calculation keeps the crystal's symmetry, so it could miss a gap that needs orbitals or charges to order, or atoms to pair.", "The remaining notes are on the crystal's structure and ground state.", "Without a U, r²SCAN can turn an insulating sulfide or selenide with moments into a metal, as r²SCAN did GaV₄S₈ in our tests, though most such metals had no gap in HSE06 either.", "r²SCAN can give a metal moments that are too large, or that the real one lacks, and can choose the wrong order."], "caution": "Some of these results are doubtful; see the notes after them.", "values": {"band_gap_eV": 0.0, "sizes_of_the_largest_moments_within_atomic_spheres_μB": {"Ni": 1.24}}, "structure": {"cell": {"a": 6.196, "c": 16.139}, "sites": [["Ni", "3a", 0, 0, 0], ["Ni", "3a", 0, 0, 0.1962], ["Ni", "3a", 0, 0, 0.5009], ["Rh", "3a", 0, 0, 0.697], ["Se", "9b", 0.0052, 0.6957, 0.5962], ["Se", "9b", 0.0091, 0.3088, 0.0984]], "relaxed_in": "r²SCAN", "starting_structure": "a calculated one from the Alexandria database"}, "ground_state": {"method": "r²SCAN", "program": "dft", "energy_above_hull_meV_per_atom": 62, "band_gap_eV": 0.0, "magnetic_order": "antiferromagnetic"}, "notes_on_the_results": {"notes": ["The moments change markedly in HSE06: one on Ni is 0.90 μB, against 0.10 μB in r²SCAN.", "HSE06's run for the gap ends with other moments than the ground state's: the moment on one Ni goes from 0.10 to 0.90 μB."]}, "run_times": {"this_property": ["HSE06 single point with band energies, 2 runs (20 atoms, 49 k-points, bands at 10 k-points, spin-polarised): 1.9 to 3.0 min each on 32 vCPUs (AMD EPYC).", "PBEsol+U single point, 6 runs (20 atoms, 16 k-points, spin-polarised): 9 to 78 s each on 4 vCPUs (AMD EPYC), summing to 4.8 min.", "PBEsol+U search for the lowest filling of the orbitals (20 atoms, 16 k-points, spin-polarised, light settings): 1.8 min on 4 vCPUs (AMD EPYC).", "Together these used 3.0 vCPU-hours."]}}